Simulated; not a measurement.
{"formula": "Cu3AsSe2S2", "space_group": "C2", "property": "quasiparticle band gap", "method": {"name": "G₀W₀ from HSE06 with the DFT code's correction for the incomplete basis, without phonons or spin–orbit coupling", "program": "The DFT code, with the basis correction from", "known_error": "In our tests on 40 compounds of Cu, G₀W₀ from HSE06 with the basis correction and the self-energy's diagonal alone missed 27 measured band gaps by 0.2 eV on average (by 5% in the median) and by 0.9 at worst, and was too wide in 20 and too narrow in 7. It lay from 0.15 eV above to 0.96 eV above the 13 measured optical gaps, which excitons can lower, and differed from them by 14% in the median. Spin–orbit coupling was included in 1 of those tests. So narrow a gap in HSE06 may give a larger error."}, "notes": ["Coordinates of k are in the reciprocal axes of the conventional cell.", "The remaining notes are on the crystal's structure and ground state.", "r²SCAN puts Cu's and Ag's filled d levels too high, so such a compound's gap is typically 0.6 to 1.1 eV too narrow, and can close."], "caution": "Some of these results are doubtful; see the notes after them.", "values": {"band_gap_eV": 0.37, "gap_type": "indirect", "valence_top_at": "Γ", "conduction_bottom_at": "zone-boundary point k = (0.5, 0.5, −0.5)", "least_direct_gap_eV": 0.45, "least_direct_gap_at": "Γ", "numerical_error_eV": 0.25, "quasiparticle_weight_at_valence_top": 0.7, "quasiparticle_weight_at_conduction_bottom": 0.72, "gap_between_the_same_states_in_HSE06_eV": 0.25, "gap_between_the_same_states_with_bare_exchange_eV": 6.1}, "structure": {"cell": {"a": 12.012, "b": 5.402, "c": 5.421, "beta": 116.32}, "sites": [["Cu", "2a", 0, 0, 0], ["Cu", "4c", 0.2502, 0.4807, 0.2779], ["As", "2b", 0, 0.4658, 0.5], ["Se", "4c", 0.1302, 0.7299, 0.8806], ["S", "4c", 0.1252, 0.2283, 0.3742]], "relaxed_in": "r²SCAN", "starting_structure": "a calculated one from the Open Quantum Materials Database"}, "ground_state": {"method": "r²SCAN", "program": "dft", "energy_above_hull_meV_per_atom": 24, "band_gap_eV": 0.0, "magnetic_order": "none"}, "notes_on_the_results": {"notes": ["Those differ slightly, which adds to the error of any difference between the runs, and can by itself fail a check.", "On 100 k-points, with the screening and the empty bands cut off at 100 eV, G₀W₀'s gap is an unconverged 0.08 eV between the final edge states. Extrapolating the mesh, from 32 and 100 points, changes that by +0.04 eV. The DFT code's own correction for the incomplete basis, taken from two further runs on that finer mesh, one without it and one with it and with the program's own choice of bands and screening cutoff, changes it by +0.24 eV. The numerical error is about ±0.25 eV, mostly from the basis. The basis's share of that error isn't measured for this crystal, but is taken as 40% of the correction, and at least 0.25 eV.", "A gap as narrow as HSE06's screens too strongly, and one step of GW from it is unreliable.", "The compact d levels of Cu converge very slowly with the basis in GW, so where they form a band edge, the gap rests on the DFT code's correction for that basis, and may be off by a few tenths of an eV.", "As is usual, this G₀W₀ takes only the self-energy's diagonal, and linearises the quasiparticle equation. The weights Z are from the runs without the basis correction.", "The DFT code gives the quasiparticle levels and their correction for the basis, and our own scripts extrapolate them in k-points and interpolate them onto a denser mesh of k-points."]}, "run_times": {"this_property": ["G₀W₀@HSE06 quasiparticle energies with their ground state (8 atoms, 32 k-points, 416 bands, 100 eV screening cutoff): 6.8 min on 16 vCPUs (AMD EPYC).", "G₀W₀@HSE06 quasiparticle energies with their ground state (8 atoms, 100 k-points, 416 bands, 100 eV screening cutoff): 58 s on 60 vCPUs (Intel Xeon).", "r²SCAN single point with band energies (8 atoms, 288 k-points, bands at 29 k-points): 23 s on 4 vCPUs (AMD EPYC).", "G₀W₀@HSE06 quasiparticle energies without the basis correction, with their ground state (8 atoms, 100 k-points, 416 bands, 100 eV screening cutoff): 21 min on 4 vCPUs (Intel Xeon).", "G₀W₀@HSE06 quasiparticle energies with the basis correction, with their ground state (8 atoms, 100 k-points, 278 bands, 100 eV screening cutoff): 21 min on 4 vCPUs (Intel Xeon).", "Together these used 5.6 vCPU-hours."]}}